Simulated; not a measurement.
{"formula": "Ba2SnSe2S2", "space_group": "P2_1/m", "property": "Seebeck coefficient against doping and temperature", "of": {"carriers": "electrons"}, "method": {"name": "Boltzmann equation at a constant relaxation time, on r²SCAN's bands with spin–orbit coupling and without rVV10", "program": "The DFT code and BoltzTraP2 26.3.1", "known_error": "In our only tests with gaps over 1 eV in r²SCAN, on three oxides and TiCoSb, whose gaps reach 2.2 eV, it fell short of all 14 measured coefficients, typically by a third. Our checks add no k-points between the lines that a note describes, so a value can occasionally be off by several times what they show, above all where many bands cross near an edge, as in a supercell."}, "notes": ["Each mass is that of one parabolic band with as many electrons and the same conductivity or Seebeck coefficient.", "The values without an axis are for grains of all orientations side by side. In so low a symmetry the axes are the conductivity's principal ones, which are found anew at each doping and temperature.", "While one sign of carrier conducts, the coefficient depends on how the relaxation time changes with energy, and not on its length. The second set of values has scattering in proportion to the density of states, which in doped crystals missed measurements by more, nearly always falling short, and sometimes had the wrong sign.", "Doping only moves the Fermi level in the static crystal's bands, which is crude at 10²¹ per cm³. Phonon drag and polarons are left out, and whether the crystal can be so doped or so heated isn't calculated.", "The remaining notes are on the crystal's structure and ground state.", "The gap in r²SCAN+rVV10 is typically 20 to 30% too narrow, by our tests."], "structure": {"cell": {"a": 7.283, "b": 6.977, "c": 8.894, "beta": 108.18}, "sites": [["Ba", "2e", 0.2187, 0.25, 0.0555], ["Ba", "2e", 0.2428, 0.25, 0.5591], ["Sn", "2e", 0.7717, 0.25, 0.197], ["Se", "2e", 0.587, 0.25, 0.3917], ["Se", "2e", 0.5947, 0.25, 0.906], ["S", "4f", 0.0025, 0.0096, 0.7434]], "relaxed_in": "r²SCAN+rVV10", "starting_structure": "a guess, made by putting other elements into another crystal's structure, and relaxing or resizing it with learned potentials"}, "values": {"net_doping_per_cm3": [1e+18, 1e+19, 1e+20, 1e+21], "seebeck_coefficient_microvolt_per_K": {"300 K": [-409, -221, -92, -43], "600 K": [-539, -345, -181, -79], "900 K": [-625, -429, -246, -105]}, "seebeck_coefficient_with_scattering_by_density_of_states_microvolt_per_K": {"300 K": [-344, -156, -18, -13], "600 K": [-442, -247, -76, -19], "900 K": [-513, -316, -133, -29]}, "seebeck_coefficient_by_axis_microvolt_per_K": {"best conducting": {"300 K": [-416, -228, -104, -46], "600 K": [-558, -364, -200, -82], "900 K": [-644, -447, -262, -108]}, "second": {"300 K": [-410, -222, -87, -20], "600 K": [-525, -330, -159, -48], "900 K": [-598, -401, -216, -77]}, "third": {"300 K": [-384, -193, -42, -103], "600 K": [-490, -295, -136, -141], "900 K": [-602, -407, -240, -158]}}, "conductivity_over_relaxation_time_1e18_per_ohm_m_s": {"300 K": [0.055, 0.53, 4.1, 24], "600 K": [0.042, 0.41, 3.5, 23], "900 K": [0.032, 0.32, 2.9, 21]}, "conductivity_over_relaxation_time_by_axis_1e18_per_ohm_m_s": {"best conducting": {"300 K": [0.08, 0.78, 6.7, 51], "600 K": [0.067, 0.66, 6.1, 48], "900 K": [0.057, 0.57, 5.4, 43]}, "second": {"300 K": [0.06, 0.58, 4.6, 17], "600 K": [0.044, 0.43, 3.6, 16], "900 K": [0.031, 0.31, 2.7, 14]}, "third": {"300 K": [0.024, 0.22, 1.1, 4.3], "600 K": [0.013, 0.13, 0.84, 5.1], "900 K": [0.0085, 0.083, 0.7, 5.3]}}, "undoped_seebeck_coefficient_microvolt_per_K": {"900 K": -143}, "undoped_seebeck_coefficient_with_scattering_by_density_of_states_microvolt_per_K": {"900 K": -479}, "undoped_seebeck_coefficient_by_axis_microvolt_per_K": {"best conducting": {"900 K": 459}, "second": {"900 K": -1065}, "third": {"900 K": 82}}, "undoped_conductivity_over_relaxation_time_1e18_per_ohm_m_s": {"900 K": 1.2e-05}, "undoped_conductivity_over_relaxation_time_by_axis_1e18_per_ohm_m_s": {"best conducting": {"900 K": 1.9e-05}, "second": {"900 K": 1.3e-05}, "third": {"900 K": 3.7e-06}}, "undoped_carriers_of_each_sign_per_cm3": {"900 K": 210000000000000.0}, "fermi_level_above_the_conduction_band_bottom_eV": {"300 K": [-0.06, 0.01, 0.12, 0.32], "600 K": [-0.19, -0.06, 0.08, 0.31], "900 K": [-0.35, -0.17, 0.02, 0.28]}, "conductivity_mass_in_electron_masses": {"300 K": [0.52, 0.53, 0.68, 1.2], "600 K": [0.68, 0.69, 0.8, 1.2], "900 K": [0.87, 0.88, 0.96, 1.3]}, "seebeck_mass_in_electron_masses": {"300 K": [0.52, 0.53, 0.71, 1.4], "600 K": [0.71, 0.73, 0.87, 1.4], "900 K": [0.92, 0.93, 1.0, 1.3]}, "highest_power_factor_over_relaxation_time_1e10_W_per_m_K2_s": {"300 K": 4.7, "600 K": 15, "900 K": 25}, "doping_at_that_power_factor_per_cm3": {"300 K": 5e+20, "600 K": 6e+20, "900 K": 6e+20}, "seebeck_coefficient_at_that_power_factor_microvolt_per_K": {"300 K": -59, "600 K": -102, "900 K": -138}, "with_a_coefficient_of_at_least_100_microvolt_per_K": {"highest_power_factor_over_relaxation_time_1e10_W_per_m_K2_s": {"300 K": 3.4}, "doping_at_that_power_factor_per_cm3": {"300 K": 8e+19}, "seebeck_coefficient_at_that_power_factor_microvolt_per_K": {"300 K": -101}}, "gap_of_these_bands_eV": 2.07}, "ground_state": {"method": "r²SCAN+rVV10", "program": "dft", "energy_above_hull_meV_per_atom": 0, "magnetic_order": "none"}, "notes_on_the_results": {"notes": ["The bands have a gap of 2.07 eV, against a gap of 2.10 eV without spin–orbit coupling.", "Within 0.3 eV of their bottom, the conduction bands have minima at Γ (one valley).", "The sums count the calculated bands' states within 1.2 eV of the band edges, with BoltzTraP2's limit on the Fermi function's argument (fd._FD_XMAX) set to 60. For the second set, our script finds the mean squared velocity at each energy in bins of 0.005 meV, on up to eight randomly shifted k-meshes.", "BoltzTraP2 interpolated the bands from 593 k-points that symmetry leaves distinct, and misses further points near the edges by about 1 meV. The crystal's lattice planes lie up to 8.4 Å apart, so each k-point near a band edge was put on a line of 12 across the zone, at right angles to those planes. As a check, the sums were repeated with lines of half as many, and with a Fourier series that is smoother from one line to the next, each time with other random shifts. That changes the given tables of Seebeck coefficients and conductivities by 1% or less, with a coefficient's size taken as at least 86 μV/K and at most 500.", "The undoped values hang on the gap, and the coefficient above all on the assumption that electrons and holes have the same relaxation time. At 900 K they hold only for a perfect crystal, since a real one's defects can outnumber so few carriers. At 300 and 600 K so few carriers cross the gap that they aren't given.", "The highest power factor is sought among the dopings of 10¹⁷ to 10²¹ per cm³ that give the coefficient the carriers' own sign, and leave the Fermi level within 0.5 eV of the gap. At 300 K its coefficient is under 100 μV/K in size, so the carriers' own conduction of heat would leave a poor thermoelectric."]}, "run_times": {"this_property": ["r²SCAN single point (14 atoms, 24 k-points): 14 s on 4 vCPUs (AMD EPYC).", "r²SCAN single point (14 atoms, 96 k-points): 12 s on 16 vCPUs (AMD EPYC).", "r²SCAN single point with band energies (14 atoms, 24 k-points, bands at 73 k-points): 17 s on 16 vCPUs (AMD EPYC).", "r²SCAN single point with band energies (14 atoms, 24 k-points, bands at 11 k-points): 21 s on 4 vCPUs (AMD EPYC).", "r²SCAN+SOC single point with band energies, 3 runs (14 atoms, 24 k-points): from 21 s (bands at 33 k-points) to 3.5 min (bands at 130 k-points) on 16 vCPUs, summing to 6.3 min.", "r²SCAN+SOC single point with band energies, 2 runs (14 atoms, 24 k-points, bands at 176 k-points): 3.5 to 7.9 min each on 16 vCPUs (Intel Xeon).", "BoltzTraP2, band interpolation and Boltzmann transport, 3 runs (14 atoms, 11 bands): from 10 s (425 irreducible k-points) to 15 s (593 irreducible k-points) on 4 vCPUs (AMD EPYC), summing to 37 s.", "BoltzTraP2, band interpolation and search for valleys (14 atoms, 11 bands, 247 irreducible k-points): 2 s on 4 vCPUs (Intel Xeon).", "Together these used 4.9 vCPU-hours."]}}